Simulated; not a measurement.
{"formula": "CaLaAsTe", "space_group": "R3m", "property": "Raman spectrum", "method": {"name": "harmonic modes at Γ, from force constants by displacements in r²SCAN+rVV10, and Born charges and Raman tensors by perturbation theory in r²SCAN, with Placzek's formula for a powder's areas at 532 nm and 300 K, off resonance", "program": "The DFT code, with our own scripts for the modes, their symmetries and their areas", "known_error": "In our tests on 40 insulators, half of 110 measured Raman lines were met within 1.4%, and nine in ten within 7%; the line of largest area was the one that is measured strongest in 8 of 10 crystals (whose spectra we took from memory), and no efficiency was set against a measured one."}, "notes": ["Strongest means of largest area. Widths aren't calculated, and a narrow line may stand taller.", "Only a few kinds of bond are examined in naming a mode's motion, so it may also stretch others.", "Stability away from Γ wasn't calculated.", "The values leave out spin–orbit coupling.", "The remaining notes are on the crystal's structure and ground state.", "Without spin–orbit coupling, a narrow gap in r²SCAN+rVV10 of a compound of Sb, Te, Hg or Tl can be too wide as well as too narrow.", "With spin–orbit coupling a gap in r²SCAN+rVV10 is usually too narrow, so it needn't be nearer the real one than the gap without."], "caution": "Some of these results are doubtful; see the notes after them.", "values": {"lines_allowed_by_symmetry": 6, "strongest_line_cm-1": 162, "strongest_line_percent_of_area": 55, "strongest_line_efficiency_1e-9_per_cm_per_sr": 1700, "total_efficiency_1e-9_per_cm_per_sr": 3200, "lines": [{"frequency_cm-1": 94, "symmetry": "E", "area_percent_of_strongest": 26, "kinetic_energy_and_motion": "Te 55%, La 38%"}, {"frequency_cm-1": 128, "symmetry": "E", "area_percent_of_strongest": 18, "kinetic_energy_and_motion": "As 37%, Ca 32%, La 22%; stretches La–As"}, {"frequency_cm-1": 129, "symmetry": "A1", "area_percent_of_strongest": 6, "kinetic_energy_and_motion": "Te 65%, La 26%"}, {"frequency_cm-1": 162, "symmetry": "A1", "area_percent_of_strongest": 100, "kinetic_energy_and_motion": "As 75%, La 23%; stretches La–As"}, {"frequency_cm-1": 165, "symmetry": "E", "area_percent_of_strongest": 22, "kinetic_energy_and_motion": "Ca 56%, As 38%; stretches Ca–As"}, {"frequency_cm-1": 207, "symmetry": "A1", "area_percent_of_strongest": 10, "kinetic_energy_and_motion": "Ca 84%; stretches Ca–As"}], "optical_modes_by_where_symmetry_allows_them": {"Raman and infrared": "3A1 + 3E"}, "mean_electronic_permittivity": 8.61}, "structure": {"cell": {"a": 4.428, "c": 21.755}, "sites": [["Ca", "3a", 0, 0, 0], ["La", "3a", 0, 0, 0.4823], ["As", "3a", 0, 0, 0.7434], ["Te", "3a", 0, 0, 0.2449]], "relaxed_in": "r²SCAN+rVV10", "starting_structure": "a calculated one from the Alexandria database"}, "ground_state": {"method": "r²SCAN+rVV10", "program": "dft", "energy_above_hull_meV_per_atom": 53, "magnetic_order": "none"}, "notes_on_the_results": {"notes": ["In the vibration at 162 cm⁻¹, with the largest move of an atom taken as 0.1 Å, the first-order changes of length include +0.07 Å for La–As (3.00 Å long), −0.06 Å for Ca–As (3.05 Å long) and −0.02 Å for La–Te (3.30 Å long).", "With a least direct gap of only 1.61 eV in r²SCAN+rVV10, the Raman strengths are rough, and in our test a gap of 1.2 eV gave ZnO the wrong strongest line. They grow fast as a gap narrows, so any error in the gap shows in them, and a laser of 2.33 eV that is near the real gap, or above it, gives other strengths, by resonance.", "Polar modes are given at their transverse frequencies, with only the Raman area that is scattered within about 15 cm⁻¹ of those. Their longitudinal and oblique waves scatter at other frequencies, up to 234 cm⁻¹, and are left out of the lines, the total and the shares."]}, "run_times": {"this_property": ["r²SCAN+rVV10 finite-difference Γ-point phonons with their ground state (4 atoms, 108 k-points): 27 s on 4 vCPUs (AMD EPYC).", "r²SCAN DFPT permittivity and Born charges with their ground state (4 atoms, 108 k-points, 256-point k-mesh for the density and further k-points of its own for the field's response): 84 s on 4 vCPUs (AMD EPYC).", "r²SCAN DFPT Raman tensors and χ⁽²⁾ with their ground state (4 atoms, 5×5×5 k-mesh, 12×12×12 k-mesh for the density and further k-points of its own for the field's response): 72 s on 16 vCPUs (AMD EPYC).", "Together these used 27 vCPU-minutes."]}}